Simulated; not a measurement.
{"series": "Fluorite oxides with 4 Y on cation sites, 2 Ce on cation sites and 2 anion vacancies, in a cell of 32 formula units, stress-free", "what_changes": "the host", "about": "These values are gathered from the members' own records, and the series may have further members that aren't given here. A pair of members is compared in the methods that have both. The methods disagree on it if two put it in opposite orders, each by more than any stated margin, and it's otherwise too close to tell if one is within that margin. Signs are counted likewise. A percentage is null where the mean size is within the margin. Agreement between methods doesn't show that they're right.", "quantities": [{"quantity": "the monoclinic (P2₁/c) phase's energy over the polar phase's, in meV per formula unit"}, {"quantity": "the tetragonal (P4₂/nmc) phase's energy over the polar phase's, in meV per formula unit"}, {"quantity": "the polar phase's gap, in eV", "methods_and_checks": ["DFT, from structures that the learned potential PET-MAD proposed. Each semilocal functional has its own relaxations, and any other method is a single point on those of r²SCAN+rVV10. The gap counts a defect's level. The nearest checks against measurements follow. The HSE06 gap, against a film of Hf0.5Zr0.5O2: 6% too high on 1 value (mark 10%). This met our marks."], "members": [{"member": "Hf0.5Zr0.5O2", "note": "The polar phase isn't kept in LDA. Its own record lists a doubt. The cell that is listed as the polar phase is strongly distorted, and lies 38% of the way to the tetragonal phase. Of two searches for the stress-free polar phase, before any neutral vacancy was added, the less distorted cell was kept, which lay 38% of the way to another phase or variant. The other, at 43%, was 11 meV per formula unit lower in r²SCAN+rVV10.", "r²SCAN+rVV10": 2.35, "PBEsol": 2.09, "HSE06": 3.91}, {"member": "HfO2", "note": "Its own record lists a doubt. The cell that is listed as the polar phase is strongly distorted, and lies 40% of the way to the tetragonal phase.", "r²SCAN+rVV10": 2.06, "r²SCAN": 2.03, "PBEsol": 1.8, "LDA": 1.83, "HSE06": 3.51}, {"member": "ZrO2", "note": "The polar phase isn't kept in LDA. Its own record lists a doubt. The cell that is listed as the polar phase is strongly distorted, and lies 38% of the way to the tetragonal phase.", "r²SCAN+rVV10": 2.13, "r²SCAN": 2.11, "PBEsol": 1.89, "HSE06": 3.58}]}, {"quantity": "the barrier to uniform reversal across the cation planes, in meV per formula unit"}, {"quantity": "the barrier on the lowest free path found, in meV per formula unit"}, {"quantity": "the polarisation that reverses across the cation planes, in μC/cm²", "methods_and_checks": ["DFT, from structures that the learned potential PET-MAD proposed. Each semilocal functional has its own relaxations, and any other method is a single point on those of r²SCAN+rVV10. The nearest checks against measurements follow, for r²SCAN+rVV10. The polarisation by the tetragonal route, against spontaneous ones inferred from Y-doped HfO2 films: 12% off on 3 values (mark 20%). This met our marks. That polarisation, against √3 times the remanent one of (111) HfO2 films with Ce, Y or Zr: 2.1 times as large on 5 values (mark 20%); the changes are 46% off; 2 of 2 go the right way. This missed our marks. A remanent value counts only the part of a film that is polar and switches."], "members": [{"member": "Hf0.5Zr0.5O2", "note": "The polar phase isn't kept in LDA. Its own record lists a doubt. The cell that is listed as the polar phase is strongly distorted, and lies 38% of the way to the tetragonal phase. Of two searches for the stress-free polar phase, before any neutral vacancy was added, the less distorted cell was kept, which lay 38% of the way to another phase or variant. The other, at 43%, was 11 meV per formula unit lower in r²SCAN+rVV10. In PBEsol, the reversed state of the route across the cation planes relaxed to a structure nearer to the tetragonal phase.", "r²SCAN+rVV10": 75.4, "r²SCAN": 75.1}, {"member": "HfO2", "note": "Its own record lists a doubt. The cell that is listed as the polar phase is strongly distorted, and lies 40% of the way to the tetragonal phase. In LDA, the reversed state of the route across the cation planes distorted past our own limits for counting it as that phase, or changed its variant.", "r²SCAN+rVV10": 81.7, "r²SCAN": 81.7, "PBEsol": 81.6}, {"member": "ZrO2", "note": "No value, as the reversed state relaxed to a structure nearer to the tetragonal phase."}], "agreement": {"margin": 0.3, "all methods": {"on_each_member's_sign": {"agree": 2, "disagree": 0}, "on_each_pair's_order": {"agree": 1, "disagree": 0}}, "r²SCAN against r²SCAN+rVV10": {"on_each_member's_sign": {"agree": 2, "disagree": 0}, "on_each_pair's_order": {"agree": 1, "disagree": 0}, "mean_difference": -0.15, "mean_absolute_difference_in_changes_between_members_as_percent_of_their_mean_size": 4.8}}}]}